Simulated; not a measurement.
{"formula": "Sr3TeS2", "space_group": "P-3m1", "property": "infrared spectrum", "method": {"name": "r²SCAN+rVV10, from the harmonic vibrations at Γ and the Born charges, with the response to a field in r²SCAN", "program": "dft", "known_error": "In our tests of r²SCAN on 200 measured infrared and Raman lines of 41 crystals, half of the frequencies were within 1.6% and nine in ten within 7%, soft ones worst, but no intensity was compared with a measurement."}, "notes": ["By symmetry, the optical modes are 2A1g + 2Eg, seen in Raman spectra alone; and 3A2u + 3Eu, seen in infrared spectra alone.", "Only a few kinds of bond are examined in naming a mode's motion, so it may also stretch others.", "The lines are at their harmonic, transverse frequencies. Stability away from Γ wasn't calculated. Intensities are areas, averaged over directions and for a mole of the formula as it's written. A relative one has the largest as 100, and is null where symmetry forbids the line. Brackets give the direction of the field that is absorbed. Only the main shares of the kinetic energy are given.", "The values leave out spin–orbit coupling.", "The remaining notes are on the crystal's structure and ground state.", "The gap in r²SCAN+rVV10 is typically 20 to 30% too narrow, by our tests.", "With spin–orbit coupling a gap in r²SCAN+rVV10 is usually too narrow, so it needn't be nearer the real one than the gap without."], "values": {"infrared_active_lines": 6, "strongest_line_cm-1": 178, "its_intensity_km_per_mol": 1060, "total_intensity_km_per_mol": 1781, "highest_polar_longitudinal_frequency_cm-1": 267, "lines": [{"frequency_cm-1": 79, "symmetry": "Eu (⊥ c)", "relative_intensity": 0, "raman_active": false, "kinetic_energy": "Sr 62%, Te 31%"}, {"frequency_cm-1": 89, "symmetry": "Eg", "relative_intensity": null, "raman_active": true, "kinetic_energy": "Sr 91%"}, {"frequency_cm-1": 113, "symmetry": "A2u (∥ c)", "relative_intensity": 3, "raman_active": false, "kinetic_energy": "Te 50%, Sr 45%"}, {"frequency_cm-1": 121, "symmetry": "Eu (⊥ c)", "relative_intensity": 9, "raman_active": false, "kinetic_energy": "Sr 58%, Te 41%", "motion": "stretches Sr–Te"}, {"frequency_cm-1": 137, "symmetry": "A1g", "relative_intensity": null, "raman_active": true, "kinetic_energy": "Sr 83%, S 17%", "motion": "stretches Sr–Te"}, {"frequency_cm-1": 161, "symmetry": "A2u (∥ c)", "relative_intensity": 31, "raman_active": false, "kinetic_energy": "Sr 63%, S 24%", "motion": "stretches Sr–Te and Sr–S"}, {"frequency_cm-1": 178, "symmetry": "Eu (⊥ c)", "relative_intensity": 100, "raman_active": false, "kinetic_energy": "S 78%, Sr 22%", "motion": "stretches Sr–S"}, {"frequency_cm-1": 183, "symmetry": "Eg", "relative_intensity": null, "raman_active": true, "kinetic_energy": "S 91%", "motion": "stretches Sr–S"}, {"frequency_cm-1": 209, "symmetry": "A2u (∥ c)", "relative_intensity": 24, "raman_active": false, "kinetic_energy": "S 57%, Sr 34%", "motion": "stretches Sr–S"}, {"frequency_cm-1": 250, "symmetry": "A1g", "relative_intensity": null, "raman_active": true, "kinetic_energy": "S 83%, Sr 17%", "motion": "stretches Sr–S"}]}, "structure": {"cell": {"a": 4.396, "c": 10.84}, "sites": [["Sr", "1a", 0, 0, 0], ["Sr", "2d", "1/3", "2/3", 0.3116], ["Te", "1b", 0, 0, 0.5], ["S", "2d", "1/3", "2/3", 0.8441]], "relaxed_in": "r²SCAN+rVV10", "starting_structure": "a calculated one from the Open Quantum Materials Database"}, "ground_state": {"method": "r²SCAN+rVV10", "program": "dft", "energy_above_hull_meV_per_atom": 37, "magnetic_order": "none"}, "notes_on_the_results": {"notes": ["The Born charges, as means over directions and each element's atoms, are 2.37 for Sr, −2.17 for Te and −2.47 for S."]}, "run_times": {"this_property": ["r²SCAN+rVV10 finite-difference Γ-point phonons with their ground state (6 atoms, 72 k-points): 34 s on 16 vCPUs (Intel Xeon).", "r²SCAN DFPT permittivity and Born charges with their ground state (6 atoms, 72 k-points, further k-points of its own for the field's response): 49 s on 4 vCPUs (Intel Xeon).", "Together these used 12 vCPU-minutes."]}}